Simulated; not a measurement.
{"formula": "BaZn9Al4", "space_group": "I4/mcm", "property": "electric field gradients and quadrupole couplings", "method": {"name": "r²SCAN", "program": "dft", "known_error": "In our tests on 74 crystals, 83 quadrupole couplings of various elements lay typically 10% from the measured ones, and within 25% four times in five, though small ones can be far off."}, "notes": ["The gradients are for atoms at rest. Vzz is the tensor's principal value of largest size. A coupling is the size of eQVzz/h, for the isotope's tabulated quadrupole moment Q (Stone, IAEA, INDC(NDS)-0833, 2021). A site's number counts its element's sites in the structure's order."], "caution": "Some of these results are doubtful; see the notes after them.", "values": {"sites": {"Ba": {"Vzz_1e21_V_per_m2": -0.96, "asymmetry": 0.0, "isotope": "137Ba", "quadrupole_coupling_size_MHz": 5.46, "highest_NQR_line_MHz": 2.73}, "Zn1": {"Vzz_1e21_V_per_m2": 1.2, "asymmetry": 0.45, "isotope": "67Zn", "quadrupole_coupling_size_MHz": 3.55, "highest_NQR_line_MHz": 1.03}, "Zn2": {"Vzz_1e21_V_per_m2": -1.51, "asymmetry": 0.65, "isotope": "67Zn", "quadrupole_coupling_size_MHz": 4.44, "highest_NQR_line_MHz": 1.25}, "Zn3": {"Vzz_1e21_V_per_m2": -1.44, "asymmetry": 0.47, "isotope": "67Zn", "quadrupole_coupling_size_MHz": 4.26, "highest_NQR_line_MHz": 1.23}, "Al": {"Vzz_1e21_V_per_m2": -0.5, "asymmetry": 0.18, "Vzz_axis": "at right angles to c", "isotope": "27Al", "quadrupole_coupling_size_MHz": 1.79, "highest_NQR_line_MHz": 0.532}}}, "structure": {"cell": {"a": 8.812, "c": 12.27}, "sites": [["Ba", "4a", 0, 0, 0.25], ["Zn", "4d", 0, 0.5, 0], ["Zn", "16k", 0.0535, 0.201, 0], ["Zn", "16l", 0.1183, 0.6183, 0.3237], ["Al", "16l", 0.1788, 0.6788, 0.1199]], "relaxed_in": "r²SCAN", "starting_structure": "a calculated one from the Alexandria database"}, "ground_state": {"method": "r²SCAN", "program": "dft", "energy_above_hull_meV_per_atom": 28, "magnetic_order": "none"}, "notes_on_the_results": {"notes": ["At Al, a coarser mesh of k-points changes the gradient by 5%.", "By Löwdin's projections, Al's p orbital along the axis of Vzz holds 1.11 electrons, and the two across it 0.99 each on average. These counts move charge from anions to cations, so they compare only between sites with like neighbours, and to about 0.03 electron. In our tests an imbalance of under 0.2 electron followed the gradient poorly.", "At Ba, Zn1, Zn2 and Zn3, a coarser mesh of k-points may change the gradient by up to a quarter, or by 0.04 × 10²¹ V/m² where it is small."]}, "run_times": {"this_property": ["r²SCAN single point with electric field gradients, 2 runs (28 atoms): 11 s (5×5×5 k-mesh) and 15 s (6×6×6 k-mesh) on 16 vCPUs (AMD EPYC).", "r²SCAN single point (28 atoms, 192 k-points): 23 s on 16 vCPUs (AMD EPYC).", "Together these used 13 vCPU-minutes."]}}